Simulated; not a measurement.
{"formula": "CrTiF6", "space_group": "I4/mmm", "property": "altermagnetism and spin splitting", "method": {"name": "r²SCAN+U (U = 1 eV on Cr and 1.4 eV on Ti)", "program": "dft", "known_error": "Its classing of a given order agreed with a second analysis for all 137 antiferromagnets in our tests, so it is as sure as the calculated order and structure."}, "notes": ["These values belong to the calculated collinear order, which may well not be the real one, and another order would have others.", "The remaining notes are on the crystal's structure and ground state.", "In our tests on five chlorides and bromides, the gap in r²SCAN with a U was up to 1.5 eV too narrow. We have tested no fluoride, whose gap may be several eV too narrow.", "r²SCAN+U can choose the wrong magnetic order, or give one to a crystal that really has none.", "With a U, an order of the d orbitals can distort a crystal far more than it really does."], "caution": "The crystal's structure or ground state is in some doubt; see the notes after the results.", "values": {"is_altermagnet": false, "largest_spin_moment_within_a_sphere_μB": 3.11}, "structure": {"cell": {"a": 5.491, "c": 8.235}, "sites": [["Cr", "2a", 0, 0, 0], ["Ti", "2b", 0, 0, 0.5], ["F", "4e", 0, 0, 0.2755], ["F", "8h", 0.2563, 0.2563, 0]], "relaxed_in": "r²SCAN+U (U = 1 eV on Cr and 1.4 eV on Ti)", "starting_structure": "a guess, made by putting other elements into another crystal's structure, and relaxing or resizing it with learned potentials"}, "ground_state": {"method": "r²SCAN+U", "program": "dft", "energy_above_hull_meV_per_atom": 78, "magnetic_order": "antiferromagnetic"}, "notes_on_the_results": {"notes": ["In the calculated order, spins are opposed in all of the Cr–Cr pairs at 5.49 Å and in half at 5.66 Å. The real crystal's pattern can be another.", "It isn't an altermagnet, since a translation takes one spin's atoms to the other's, which makes the two spins' bands the same at every k-point. None of the orders that were searched is one.", "The remaining notes are on the crystal's structure and ground state.", "The crystal's relaxation began in space group Fm-3m with 8 atoms in the primitive cell, and didn't keep that symmetry.", "The crystal lies 78 meV per atom above another structure of this formula, one from our own calculations in space group P-1."]}}